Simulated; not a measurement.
{"formula": "Pb3TeO4I2", "space_group": "Amm2", "property": "electric field gradients and quadrupole couplings", "method": {"name": "r²SCAN", "program": "dft", "known_error": "In our tests on 74 crystals, 83 quadrupole couplings of various elements lay typically 10% from the measured ones, and within 25% four times in five, though small ones can be far off."}, "notes": ["The gradients are for atoms at rest. Vzz is the tensor's principal value of largest size. A coupling is the size of eQVzz/h, for the isotope's tabulated quadrupole moment Q (Stone, IAEA, INDC(NDS)-0833, 2021). A site's number counts its element's sites in the structure's order.", "Spin–orbit coupling is left out, which can move the gradients at and beside Pb, Te and I. In our tests it moved some heavy elements' by next to nothing, and Bi's in Bi₂Se₃ by over half.", "We haven't compared a gradient at Pb1, Pb2 and Pb3 with measurement, so the known error doesn't cover it.", "The remaining notes are on the crystal's structure and ground state.", "The gap in r²SCAN is typically 20 to 30% too narrow, by our tests.", "With spin–orbit coupling a gap in r²SCAN is usually too narrow, so it needn't be nearer the real one than the gap without."], "caution": "Some of these results are doubtful; see the notes after them.", "structure": {"cell": {"a": 5.73, "b": 5.75, "c": 13.813}, "sites": [["Pb", "2a", 0, 0, 0], ["Pb", "2a", 0, 0, 0.3099], ["Pb", "2b", 0.5, 0, 0.5025], ["Te", "2b", 0.5, 0, 0.8463], ["I", "2a", 0, 0, 0.6542], ["I", "2b", 0.5, 0, 0.1651], ["O", "8f", 0.2712, 0.2274, 0.9036]], "relaxed_in": "r²SCAN", "starting_structure": "a calculated one, made by putting other elements into a structure from the Materials Project or the Crystallography Open Database and relaxing it with the learned potential PET-OMat"}, "values": {"sites": {"Pb1": {"Vzz_1e21_V_per_m2": -13.0, "asymmetry": 0.93}, "Pb2": {"Vzz_1e21_V_per_m2": 4.91, "asymmetry": 0.88}, "Pb3": {"Vzz_1e21_V_per_m2": -10.3, "asymmetry": 1.0}, "Te": {"Vzz_1e21_V_per_m2": -40.8, "asymmetry": 0.01}, "I1": {"Vzz_1e21_V_per_m2": 12.0, "asymmetry": 1.0, "isotope": "127I", "quadrupole_coupling_size_MHz": 200, "highest_NQR_line_MHz": 52.9}, "I2": {"Vzz_1e21_V_per_m2": -11.8, "asymmetry": 0.32, "Vzz_axis": "along b", "isotope": "127I", "quadrupole_coupling_size_MHz": 197, "highest_NQR_line_MHz": 58.0}, "O": {"Vzz_1e21_V_per_m2": 8.65, "asymmetry": 0.17, "isotope": "17O", "quadrupole_coupling_size_MHz": 5.36, "highest_NQR_line_MHz": 1.6}}}, "ground_state": {"method": "r²SCAN", "program": "dft", "energy_above_hull_meV_per_atom": 0, "magnetic_order": "none"}, "notes_on_the_results": {"notes": ["By Löwdin's projections, I1's p orbital along the axis of Vzz holds 1.77 electrons, and the two across it 1.81 each on average; I2's p orbital along the axis of Vzz holds 1.86 electrons, and the two across it 1.78 each on average. These counts move charge from anions to cations, so they compare only between sites with like neighbours, and to about 0.03 electron. In our tests an imbalance of under 0.2 electron followed the gradient poorly.", "Where the asymmetry is near 1, Vzz's sign and axis say little."]}, "run_times": {"this_property": ["r²SCAN single point with electric field gradients (10 atoms, 200 k-points): 28 s on 4 vCPUs (Intel Xeon).", "r²SCAN single point (10 atoms, 200 k-points): 37 s on 4 vCPUs (Intel Xeon).", "Together these used 4.3 vCPU-minutes."]}}